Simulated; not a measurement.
{"formula": "VWRh2", "space_group": "P4/mmm", "property": "electric field gradients and quadrupole couplings", "method": {"name": "r²SCAN", "program": "dft", "known_error": "In our tests on 74 crystals, 83 quadrupole couplings of various elements lay typically 10% from the measured ones, and within 25% four times in five, though small ones can be far off."}, "notes": ["The gradients are for atoms at rest. Vzz is the tensor's principal value of largest size. A coupling is the size of eQVzz/h, for the isotope's tabulated quadrupole moment Q (Stone, IAEA, INDC(NDS)-0833, 2021).", "Spin–orbit coupling is left out, which can move the gradients at and beside W. In our tests it moved some heavy elements' by next to nothing, and Bi's in Bi₂Se₃ by over half."], "caution": "Some of these results are doubtful; see the notes after them.", "values": {"sites": {"V": {"Vzz_1e21_V_per_m2": 2.3, "asymmetry": 0.0, "Vzz_axis": "along c", "isotope": "51V", "quadrupole_coupling_size_MHz": 2.89, "highest_NQR_line_MHz": 0.62}, "W": {"Vzz_1e21_V_per_m2": null}, "Rh": {"Vzz_1e21_V_per_m2": 1.77, "asymmetry": 0.14}}}, "structure": {"cell": {"a": 3.839, "c": 3.803}, "sites": [["V", "1a", 0, 0, 0], ["W", "1c", 0.5, 0.5, 0], ["Rh", "2e", 0, 0.5, 0.5]], "relaxed_in": "r²SCAN", "starting_structure": "a calculated one from the Alexandria database"}, "ground_state": {"method": "r²SCAN", "program": "dft", "energy_above_hull_meV_per_atom": 56, "magnetic_order": "none"}, "notes_on_the_results": {"notes": ["In 10²¹ V/m², Vzz comes out as +0.5 (asymmetry 0.00) at W. That isn't given as a value, since it changes much with the k-points.", "By Löwdin's projections, V's d orbitals hold 3.87 electrons, and dxy + dx²−y² − (dxz + dyz)/2 − dz² is +0.23, with z along the axis of Vzz. These counts move charge from anions to cations, so they compare only between sites with like neighbours, and to about 0.03 electron. A positive imbalance makes Vzz more positive, but uneven p orbitals, which aren't counted, often outweigh it.", "At Rh, a coarser mesh of k-points may change the gradient by up to a quarter, or by 0.04 × 10²¹ V/m² where it is small."]}, "run_times": {"this_property": ["r²SCAN single point with electric field gradients (4 atoms, 17,640 k-points): 16 s on 16 vCPUs (AMD EPYC).", "r²SCAN single point with electric field gradients (4 atoms, 6,750 k-points): 21 s on 4 vCPUs (AMD EPYC).", "r²SCAN single point (4 atoms, 3,456 k-points): 12 s on 4 vCPUs (AMD EPYC).", "Together these used 6.5 vCPU-minutes."]}}